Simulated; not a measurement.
{"material": "amorphous La₄₅Al₃₉Hf₁₆ oxide", "nominal_atomic_percent": {"Al": 15.12, "Hf": 6.2, "La": 17.44, "O": 61.24}, "how_its_cells_were_made": "The learned potential PET-MAD-S 1.6 cooled 6 melts of about 98 atoms (starting temperature 3400 to 4100 K) at 75 to 91 K/ps, with its pressure corrected to DFT's, to 45% of their starting temperature, and then to 300 K in a few ps. VASP, in r²SCAN+rVV10 without spin, then relaxed each glass's atoms and volume at 0 K. Springs kept the hot anions from pairing. So fast a quench leaves more disorder than a real glass has, and the composition may really crystallise or unmix.", "cell": "Number 4 of 6. One cell's values scatter about the glass's.", "atoms_in_the_cell": {"Al": 15, "Hf": 6, "La": 17, "O": 60}, "structure": {"method": "A learned potential's quench, last relaxed in r²SCAN+rVV10 by our DFT code.", "cubic_cell_side_angstrom": 11.185, "positions_angstrom": {"Al": [[9.32, 9.42, 9.68], [2.87, 3.01, 10.19], [7.68, 10.58, 4.66], [2.97, 9.6, 6.56], [7.26, 9.72, 7.16], [1.3, 2.03, 7.72], [10.09, 1.83, 8.33], [8.72, 7.05, 0.28], [0.16, 4.46, 3.12], [4.53, 6.48, 3.57], [7.18, 5.32, 4.8], [4.11, 5.62, 9.02], [5.61, 6.5, 0.56], [5.39, 7.18, 6.53], [5.06, 1.08, 11.08]], "Hf": [[8.34, 1.47, 10.74], [7.66, 2.19, 6.16], [2.34, 1.33, 4.6], [8.19, 4.51, 1.62], [8.58, 7.16, 7.73], [0.98, 10.24, 2.76]], "La": [[7.86, 10.11, 1.63], [9.97, 1.58, 3.37], [4.41, 0.87, 7.98], [4.74, 8.89, 9.43], [1.22, 11.05, 10.56], [6.84, 4.0, 9.13], [4.31, 9.63, 2.14], [0.6, 7.33, 0.91], [1.27, 7.61, 8.31], [10.78, 4.29, 10.39], [3.09, 3.97, 2.1], [10.5, 4.83, 6.51], [1.73, 6.97, 4.73], [9.26, 7.56, 4.01], [4.15, 4.0, 6.04], [10.5, 10.05, 6.16], [5.94, 1.79, 3.02]], "O": [[10.27, 1.5, 10.05], [0.55, 0.26, 4.47], [2.76, 0.03, 3.05], [3.35, 0.0, 5.89], [0.01, 0.18, 1.55], [9.94, 3.7, 2.35], [6.53, 3.57, 1.91], [5.49, 8.27, 0.5], [5.04, 5.71, 7.48], [6.64, 7.91, 7.58], [8.88, 5.34, 8.5], [9.24, 10.3, 3.79], [8.42, 2.23, 8.17], [0.04, 0.74, 7.52], [7.92, 8.98, 5.57], [0.5, 6.36, 10.05], [5.82, 10.34, 7.95], [3.62, 3.94, 8.9], [1.29, 5.51, 2.24], [10.3, 7.53, 6.8], [2.22, 1.68, 9.18], [8.43, 3.55, 10.9], [10.83, 5.64, 4.33], [1.94, 9.4, 1.11], [3.98, 2.42, 0.26], [2.35, 2.4, 6.41], [4.72, 5.9, 1.94], [8.37, 10.6, 10.54], [4.01, 8.19, 6.45], [5.35, 5.62, 10.25], [8.38, 1.23, 1.49], [5.7, 0.25, 1.26], [1.38, 9.01, 6.05], [0.29, 8.41, 3.31], [9.83, 5.79, 0.76], [8.69, 7.76, 9.87], [7.99, 5.7, 3.31], [6.37, 10.22, 3.52], [1.11, 2.99, 3.6], [3.43, 5.29, 4.24], [1.49, 5.82, 6.73], [8.84, 9.47, 7.99], [9.49, 2.82, 5.66], [8.24, 6.03, 5.99], [7.31, 6.13, 0.67], [4.12, 11.05, 10.26], [3.88, 2.5, 4.0], [9.21, 8.23, 1.48], [11.07, 9.37, 9.84], [6.38, 1.75, 10.1], [2.75, 9.8, 8.32], [1.69, 3.7, 0.05], [5.77, 6.46, 4.89], [6.61, 3.7, 5.06], [3.63, 7.96, 3.52], [7.73, 1.27, 4.29], [0.06, 3.21, 8.15], [3.25, 7.07, 9.36], [7.71, 0.11, 6.36], [5.86, 2.58, 7.25]]}}, "density": {"method": "The volume that VASP's r²SCAN+rVV10 gave after the learned potential's quench.", "known_error": "It was 4% from the measured density (root mean square) in 45 oxide glasses and dense films.", "g_per_cm3": 5.69}, "thermal_conductivity": {"method": "Calculated by the harmonic theory of Allen and Feldman, in r²SCAN+rVV10 without spin, by our plane-wave PAW DFT code. That relaxed the cell's atoms again at its volume, to 0.003 eV/Å, and found its force constants by perturbation theory, at 500 eV and Γ. They were interpolated to 4×4×4 wavevectors, with the long-ranged forces of the Born charges. A mode's diffusivity sums its couplings to the others by the heat flux, and we gave that sum's delta function a Gaussian's standard deviation of 1.1 meV, which is four spacings of the lower half of the modes. The modes have Bose–Einstein statistics, and the structure is frozen at every temperature. Anharmonicity, the long free paths of sound waves, any electrons' heat and a film's interfaces are left out.", "known_error": "It usually reads low, and it failed its check on films. For about 55 bulk oxide glasses at room temperature, it gave a median 0.8 of the measured value, and 0.65 to 1.1 for eight in ten. About a quarter of those were measured as diffusivities, which we multiplied by our own heat capacities. For 19 oxide and nitride films the median was 0.8 too, but that range was 0.5 to 1.6, and it predicted the changes between one laboratory's films no better than assuming none. In–Zn and In–Ga–Zn oxides read 0.45 to 0.75, and no oxide of Hf or Zr could be checked. Other temperatures are nearly unchecked, and the cold values can be much lower still, as Si₃N₄'s was at 100 K.", "at_300_k_w_per_m_k": 0.742, "along_x_y_and_z_at_300_k_w_per_m_k": [0.712, 0.746, 0.768], "by_temperature_w_per_m_k": {"100 K": 0.383, "150 K": 0.522, "200 K": 0.622, "250 K": 0.692, "300 K": 0.742, "400 K": 0.805, "500 K": 0.84, "600 K": 0.861}}, "dielectric_response": {"method": "Perturbation theory in r²SCAN+rVV10 by our DFT code, on a shifted 2×2×2 mesh, with the ions' part from the harmonic modes at Γ. One soft mode can dominate that part in a cell.", "known_error": "These weren't themselves checked against measurements. In 356 oxide cells both constants were a median 2% above those of a method in VASP, whose static constant erred by about 25% against measured oxides. That one was 1.6 to 1.8 times too high for five of nine films with much La or Zr, and only 0.4 to 0.6 of the four highest measured constants, those of Nb₂O₅, SrTa₂O₆, LaLuO₃ and a bismuth borate.", "electronic_dielectric_constant": 3.67, "static_dielectric_constant": 17.9, "mean_born_charges_e": {"Al": 2.7, "Hf": 4.56, "La": 4.03, "O": -2.27}}, "run_times": ["r²SCAN+rVV10 relaxation, perturbation theory with a field and Allen–Feldman sums in our DFT code (98 atoms): 623 s on 16 vCPUs (AMD EPYC)."]}